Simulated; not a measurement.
{"formula": "Sc7In3", "space_group": "Immm", "property": "relaxed structure and formation energy", "method": {"name": "r²SCAN", "program": "dft", "known_error": "On alloys and other crystals with few anions or none in our tests, it missed measured formation enthalpies by 0.05 eV per atom and volumes by 1.5% on average. Its competing phases and elements may have used any of our builds. Put on one zero, their energies agreed within 0.13 meV per atom in nine of ten, but about one magnetic run in fifty ended in another state."}, "notes": ["A learned potential took the relaxation's first steps, and DFT finished it. No distortion of lower symmetry was looked for, except any that an order of spins or orbitals brings, so the crystal may be unstable against one.", "The hull is built from a list of measured and predicted phases of these elements, in the same method. Most of those were relaxed by a learned potential and then loosely by DFT, which in a few left the potential's cell as it was.", "In our tests the cohesive energies of 22 transition metals missed by 0.4 eV per atom on average, and a compound carries its elements' errors in proportion.", "The states at the Fermi level are averaged over about 0.1 eV.", "A label such as Sc1 counts that element's sites, in the structure's order.", "The formation energy is relative to hcp Sc (ferromagnetic in r²SCAN, unlike the real metal; the moments lower that metal by about 40 meV per Sc atom) and tetragonal In.", "Our list of phases has no other structure of this formula, so none was compared.", "r²SCAN can give a metal moments that are too large, or that the real one lacks, and can choose the wrong order."], "caution": "Some of these results are doubtful; see the notes after them.", "structure": {"cell": {"a": 4.844, "b": 6.325, "c": 15.13}, "sites": [["Sc", "2a", 0, 0, 0], ["Sc", "4j", 0.5, 0, 0.2996], ["Sc", "8l", 0, 0.2458, 0.3944], ["In", "2d", 0.5, 0, 0.5], ["In", "4i", 0, 0, 0.1968]], "relaxed_in": "r²SCAN", "before_relaxation": {"source": "a calculated one from the Alexandria database", "space_group": "Immm", "cell": {"a": 4.846, "b": 6.319, "c": 15.185}, "sites": [["Sc", "2a", 0, 0, 0], ["Sc", "4j", 0.5, 0, 0.3001], ["Sc", "8l", 0, 0.2489, 0.3933], ["In", "2d", 0.5, 0, 0.5], ["In", "4i", 0, 0, 0.1969]]}}, "values": {"formation_energy_eV_per_atom": -0.424, "energy_above_hull_meV_per_atom": 15, "cohesive_energy_eV_per_atom": 3.96, "band_gap_eV": 0.0, "states_at_fermi_level_per_eV_per_atom": 0.57, "unenhanced_sommerfeld_coefficient_mJ_per_K2_per_mol_of_atoms": 1.35, "density_g_per_cm3": 4.72, "volume_Å3_per_atom": 23.18, "magnetic_order": "ferromagnetic", "kind_of_order_is_decided_in_this_method": false, "net_moment_μB_per_formula_unit": 3.81, "dimensions_of_bonding": 3, "is_polar": false, "nearest_neighbours_Å": {"Sc–In": 2.88, "Sc–Sc": 3.11}, "neighbours": {"Sc1": "4 In (2 at 2.98 and 2 at 3.16 Å) and 8 Sc at 3.32 Å [cuboctahedron]", "Sc2": "5 In (2 at 2.88, 1 at 3.03 and 2 at 3.16 Å) and 6 Sc (4 at 3.22 and 2 at 3.35 Å)", "Sc3": "8 Sc at 3.11 to 3.35 Å and 5 In (2 at 3.22, 2 at 3.29 and 1 at 3.37 Å)", "In1": "12 Sc (2 at 3.03, 2 at 3.16 and 8 at 3.29 Å) [cuboctahedron]", "In2": "11 Sc at 2.88 to 3.37 Å"}, "lowest_mixture_of_other_formulas": [{"formula": "Sc2In", "space_group": "P6_3/mmc", "share_of_atoms": 0.6, "formation_energy_eV_per_atom": -0.477, "structure_is_from": "the Materials Project"}, {"formula": "Sc3In", "space_group": "P6_3/mmc", "share_of_atoms": 0.4, "formation_energy_eV_per_atom": -0.382, "structure_is_from": "the Materials Project"}], "energy_above_that_mixture_meV_per_atom": 15}, "notes_on_the_results": {"notes": ["The relaxed crystal is itself among the listed phases, one from Alexandria.", "The magnetic order is undecided, since the lowest states are too close to rank with confidence."]}, "run_times": {"relaxation_and_ground_state": ["The learned potential PET-MAD, first guess at the structure, which DFT may not use (10 atoms): 15 s on 4 vCPUs (AMD EPYC).", "r²SCAN single point, 14 runs (10 atoms): from 10 s (200 k-points, light settings) to 64 s (200 k-points, spin-polarised, light settings) on 4 vCPUs (AMD EPYC), summing to 7.0 min.", "r²SCAN single point, 24 runs (spin-polarised): from 7 s (10 atoms, 240 k-points, light settings) to 34 s (10 atoms, 200 k-points, light settings) on 16 vCPUs (AMD EPYC), summing to 7.4 min.", "r²SCAN relaxation, 2 runs (spin-polarised, 5 steps): 19 s (10 atoms, 200 k-points) and 55 s (20 atoms, 192 k-points) on 16 vCPUs (AMD EPYC).", "r²SCAN single point with band energies (10 atoms, 384 k-points, bands at 220 k-points, spin-polarised): 30 s on 16 vCPUs (AMD EPYC).", "Together these used 2.9 vCPU-hours."]}}